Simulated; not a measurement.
{"formula": "ZrWAl", "space_group": "R-3m", "property": "magnetic ground state among collinear orders", "method": {"name": "r²SCAN", "program": "dft", "known_error": "On metals with no moment on V to Ni or in an f shell in our tests, it told rightly whether a magnet has a net moment or is an antiferromagnet in 4 of 7, gave moments to 7 of 18 that have no magnetic order, and made weak magnets' moments several times too large. Its competing phases and elements may have used any of our builds. Put on one zero, their energies agreed within 0.13 meV per atom in nine of ten, but about one magnetic run in fifty ended in another state."}, "notes": ["The moments are spins alone, and a site's is that within a sphere whose radius is about 0.4 of its atom's shortest bond.", "A label such as Zr1 counts that element's sites, in the structure's order.", "The values with spin–orbit coupling rest on a further run, with no atom moved and the spins started along c. All the others leave it out."], "caution": "Some of these results are doubtful; see the notes after them.", "structure": {"cell": {"a": 5.366, "c": 39.468}, "sites": [["Zr", "6c", 0, 0, 0.2348], ["Zr", "6c", 0, 0, 0.3225], ["Zr", "6c", 0, 0, 0.4582], ["W", "3a", 0, 0, 0], ["W", "6c", 0, 0, 0.1118], ["W", "9d", 0.5, 0, 0.5], ["Al", "18h", 0.1663, 0.8337, 0.6112]], "relaxed_in": "r²SCAN", "starting_structure": "a calculated one from the Alexandria database"}, "values": {"magnetic_order": "ferromagnetic", "kind_of_order_is_decided_in_this_method": false, "net_moment_μB_per_formula_unit": 0.27, "magnetisation_T": 0.057, "site_moments_μB": {"Zr1": 0.16, "Zr2": 0.19, "W1": 0.14, "W2": 0.04}, "spin_polarisation_at_fermi_level_percent": -25, "with_spin_orbit": {"sizes_of_spin_moments_μB": {"Zr": {"from": 0.01, "to": 0.18}, "W": {"from": 0.0, "to": 0.13}}, "net_spin_moment_μB_per_formula_unit": 0.26}, "without_it_on_the_same_k_points": {"sizes_of_spin_moments_μB": {"Zr": {"from": 0.01, "to": 0.2}, "W": {"from": 0.01, "to": 0.15}}, "net_spin_moment_μB_per_formula_unit": 0.29}, "list_of_orders": [{"order": "parallel spins", "energy_meV_per_magnetic_atom": 0}, {"order": "spins opposed in all of the Zr1–Zr1 pairs at 6.21 Å (0.2 μB on only half of the Zr)", "energy_meV_per_magnetic_atom": 0.1}, {"order": "no moments", "energy_meV_per_magnetic_atom": 14.3}]}, "ground_state": {"method": "r²SCAN", "program": "dft", "energy_above_hull_meV_per_atom": 62}, "notes_on_the_results": {"notes": ["By their coarse meshes of k-points, the list's energies can be several meV off.", "The polarisation is averaged over about 0.1 eV, and is negative since it favours the minority spin.", "The magnetic order is undecided, since the lowest states are too close to rank with confidence. The values are for one of them. DFT often gives a metal weak moments that the real one lacks, so this one's may not be real.", "No state is clearly lower than this one, of those found from 19 collinear starts. The list's distances and energies, per magnetic atom, are from rougher runs with fewer k-points, on the structure relaxed from parallel spins. With the full k-points, and relaxed only where that promised a gain, the best other state lies 0.2 meV per magnetic atom lower. That is so slight that parallel spins are shown by convention. The atoms that count as magnetic here are 2/3 of the Zr and 1/6 of the W."]}}